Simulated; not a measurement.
{"formula": "Ag3NbSe2S2", "space_group": "Cmm2", "property": "point defect", "of": {"defect": "Ti on Nb's site"}, "method": {"name": "HSE06 supercell at one k-point, with the atoms held where r²SCAN+rVV10 left them after a search in PBEsol, and corrected for its size", "program": "VASP 6.6.1, with our DFT code for the band gap and the permittivities, and pydefect 0.10.1 for the correction"}, "notes": ["Charges from +3 to −1 were calculated, in a supercell of 48 atoms whose images lie 10.7 Å apart. There, at one mean-value k-point, away from Γ, VASP relaxed 15 defect structures with PBEsol, and then, with r²SCAN+rVV10, the best at each charge that the defect held. A relaxation stops, often at its first step in the second functional, once it is predicted to gain under 4 meV more in the first or 8 meV in the second, and that gain is counted. One that runs out of steps may have up to 50 meV left. The size correction (after Kumagai and Oba) uses a static permittivity of 5.5 to 5.7 by axis.", "Where Ti has a partly filled d or f shell, its levels are less sure, since its structures and spins come from semilocal functionals, and a hybrid too can misplace such a shell.", "Only the nearest neighbours are listed, so longer bonds may be left out.", "The remaining notes are on the crystal's structure and ground state.", "r²SCAN+rVV10 puts Cu's and Ag's filled d levels too high, so such a compound's gap is typically 0.6 to 1.1 eV too narrow, and can close."], "caution": "Some of these results are doubtful; see the notes after them.", "structure": {"cell": {"a": 8.347, "b": 8.773, "c": 6.051}, "sites": [["Ag", "2a", 0, 0, 0], ["Ag", "4c", 0.25, 0.25, 0.4981], ["Nb", "2a", 0, 0, 0.4995], ["Se", "4d", 0.2452, 0, 0.7348], ["S", "4e", 0, 0.2163, 0.2748]], "relaxed_in": "r²SCAN+rVV10", "starting_structure": "a calculated one from the Open Quantum Materials Database"}, "values": {"host_band_gap_eV": 2.28, "stable_charges": [0, -1], "transition_levels": [{"charges": "0/-1", "above_valence_band_eV": null, "below_conduction_band_eV": null}]}, "ground_state": {"method": "r²SCAN+rVV10", "program": "our DFT code", "energy_above_hull_meV_per_atom": 60, "magnetic_order": "none"}, "notes_on_the_results": {"notes": ["VASP then ran HSE06 on three of the defect's structures and on the perfect cell, with the atoms held. Those are the states that were stable in r²SCAN or might become so, with any other spin that lay lowest in PBEsol but that neither of the two could hold, and the hybrid hasn't tested any other charge. The valence-band top is the perfect cell's highest level, moved by r²SCAN's step from its k-point to the true top, and the gap of 2.3 eV is HSE06's by our DFT code.", "A carrier is widely spread in the hybrid. In so small a cell its exchange with itself and the size correction then make its level too deep, so that isn't settled. In our tests such acceptors came out 0.15 to 0.35 eV deeper than measured.", "As the Fermi level rises through the gap, the defect's charge goes from 0 to −1. (0/−1) isn't settled, and came out 0.47 eV above the valence-band top and 1.81 eV below the conduction-band bottom. No positive state was found to be stable in the gap (though the crossing (+1/0) lies only 0.10 eV inside the valence band).", "Counting from the valence-band top, the study from r²SCAN+rVV10's energies, in the same gap, has (0/−1) at 0.29 eV.", "At a charge of −1, it has 2 S at 2.32 Å and 2 Se at 2.48 Å, where Nb had 2 S at 2.33 Å and 2 Se at 2.49 Å. At a charge of 0, with one unpaired electron and 42% of the atoms' spin on two Se, one Ti, one Ag and two S, it has 2 S at 2.30 Å and 2 Se at 2.47 Å, where Nb had 2 S at 2.33 Å and 2 Se at 2.49 Å.", "At a charge of 0 a carrier has a wide orbital, which in so small a cell gains up to 0.10 eV too much by exchange with itself, so it may be bound that much less."], "on_the_method": {"known_error": "Only two deep acceptors' levels were checked, which were 0.06 and 0.13 eV deeper than measured."}}, "run_times": {"this_property": ["Our DFT code, r²SCAN single point, 2 runs (8 atoms): 8 s (48 k-points) and 15 s (180 k-points) on 4 vCPUs (AMD EPYC).", "Our DFT code, r²SCAN single point with band energies, 3 runs (8 atoms, 48 k-points): from 15 s (bands at 7 k-points) to 20 s (bands at 70 k-points) on 4 vCPUs (AMD EPYC), summing to 52 s.", "Our DFT code, HSE06 single point with band energies (8 atoms, 54 k-points, bands at 4 k-points): 70 s on 16 vCPUs (AMD EPYC).", "Our DFT code, r²SCAN single point with band energies (8 atoms, 108 k-points, bands at 4 k-points): 11 s on 4 vCPUs (AMD EPYC).", "Our DFT code, r²SCAN DFPT Γ-point phonons, permittivity and Born charges with their ground state (8 atoms, 105 k-points, further k-points of its own for the field's response): 35 s on 16 vCPUs (AMD EPYC).", "pydefect, finite-size charge corrections, 19 runs: 2 to 3 s each on 4 vCPUs, summing to 39 s.", "Its runs, timed or not, include those on the perfect crystal, and the semilocal search for the defect's structures."]}}